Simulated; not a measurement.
{"formula": "MgCo2(PO4)2", "space_group": "C2/c", "property": "relaxed structure and formation energy", "method": {"name": "r²SCAN+U (U = 2.3 eV on Co)", "program": "dft", "known_error": "On oxides and halides with a U in our tests, it missed measured formation enthalpies by 0.03 eV per atom and volumes by 1% on average. Its competing phases and elements may have used any of our builds. Put on one zero, their energies agreed within 0.13 meV per atom in nine of ten, but about one magnetic run in fifty ended in another state."}, "notes": ["The hull is built from a list of measured and predicted phases of these elements, in the same method. Most of those were relaxed by a learned potential and then loosely by DFT, which in a few left the potential's cell as it was.", "The energies of the metals with a U, and of O₂, F₂ and Cl₂, each have a shift that is fitted to measured formation enthalpies.", "A label such as Co1 counts that element's sites, in the structure's order.", "The formation energy is relative to hcp Mg, Co's fitted energy, black P (measured enthalpies usually start from red P or else from white P, which lies higher) and O₂'s fitted energy.", "In our tests on oxides, the gap in r²SCAN with a U missed measured ones by 0.5 eV on average, and was about as often too wide as too narrow.", "r²SCAN+U can choose the wrong magnetic order, or give one to a crystal that really has none."], "caution": "Some of these results are doubtful; see the notes after them.", "values": {"formation_energy_eV_per_atom": -2.303, "energy_above_hull_meV_per_atom": 50, "band_gap_eV": 2.84, "gap_is_direct": false, "least_direct_gap_eV": 3.1, "density_g_per_cm3": 3.77, "volume_Å3_per_atom": 11.26, "magnetic_order": "ferrimagnetic", "kind_of_order_is_decided_in_this_method": false, "net_moment_μB_per_formula_unit": 3.0, "dimensions_of_bonding": 3, "is_polar": false, "nearest_neighbours_Å": {"P–O": 1.49, "Co–O": 1.93, "Mg–O": 1.98}, "neighbours": {"Mg": "6 O at 1.98 to 2.38 Å", "Co1": "6 O (2 at 2.04, 2 at 2.05 and 2 at 2.43 Å)", "Co2": "4 O (2 at 1.93 and 2 at 2.00 Å) [CoO₄, with angles of 91, 101 and 120°]", "Co3": "6 O (5 at 1.99 to 2.20 and 1 at 2.64 Å) [1 more O at 3.03 Å]", "P1 and P2": "4 O at 1.49 to 1.57 Å", "O1": "1 P at 1.56 Å and 2 Co at 2.00 and 2.04 Å", "O2": "1 P at 1.57 Å, 2 Co at 2.04 and 2.20 Å and 1 Mg at 2.24 Å", "O3": "1 P at 1.51 Å and 1 Co at 1.93 Å (P–O–Co 119°)", "O4 and O5": "1 P at 1.56 Å, 2 Co (1 at 2.05 to 2.12 and 1 at 2.43 to 2.64 Å) and 1 Mg at 2.12 to 2.38 Å", "O6 and O8": "1 P at 1.54 to 1.55 Å, 1 Co at 1.99 to 2.04 Å and 1 Mg at 2.06 to 2.08 Å", "O7": "1 P at 1.49 Å and 1 Mg at 1.98 Å"}, "shortest_distances_of_other_pairs_Å": {"Mg–Co": 3.02, "Co–Co": 3.19}, "lowest_mixture_of_other_formulas": [{"formula": "Co3(PO4)2", "space_group": "P2_1/c", "share_of_atoms": 0.667, "formation_energy_eV_per_atom": -2.041, "structure_is_from": "the Materials Project"}, {"formula": "Mg3(PO4)2", "space_group": "P2_1/c", "share_of_atoms": 0.333, "formation_energy_eV_per_atom": -2.946, "structure_is_from": "the Materials Project"}], "energy_above_that_mixture_meV_per_atom": 40}, "structure": {"cell": {"a": 16.359, "b": 5.122, "c": 16.056, "beta": 119.5}, "sites": [["Mg", "8f", 0.2191, 0.0384, 0.1211], ["Co", "4a", 0, 0, 0], ["Co", "4e", 0, 0.727, 0.25], ["Co", "8f", 0.1219, 0.4489, 0.9684], ["P", "8f", 0.1037, 0.4777, 0.6454], ["P", "8f", 0.1606, 0.0505, 0.3873], ["O", "8f", 0.0097, 0.4681, 0.6476], ["O", "8f", 0.0922, 0.2878, 0.0778], ["O", "8f", 0.0952, 0.0094, 0.783], ["O", "8f", 0.1098, 0.2327, 0.5908], ["O", "8f", 0.1196, 0.0379, 0.9525], ["O", "8f", 0.1835, 0.3457, 0.4048], ["O", "8f", 0.1895, 0.4964, 0.2409], ["O", "8f", 0.2485, 0.3935, 0.082]], "relaxed_in": "r²SCAN+U (U = 2.3 eV on Co)", "before_relaxation": {"source": "a calculated one from the Materials Project", "space_group": "C2/c", "cell": {"a": 16.846, "b": 5.083, "c": 16.477, "beta": 120.55}, "sites": [["Mg", "8f", 0.2241, 0.0429, 0.1244], ["Co", "4a", 0, 0, 0], ["Co", "4e", 0, 0.6934, 0.25], ["Co", "8f", 0.12, 0.4493, 0.9654], ["P", "8f", 0.103, 0.4702, 0.6434], ["P", "8f", 0.1618, 0.0502, 0.3898], ["O", "8f", 0.0104, 0.4752, 0.6472], ["O", "8f", 0.0862, 0.3138, 0.0675], ["O", "8f", 0.0938, 0.034, 0.7896], ["O", "8f", 0.1095, 0.2027, 0.6012], ["O", "8f", 0.1294, 0.0295, 0.9607], ["O", "8f", 0.1782, 0.3538, 0.3994], ["O", "8f", 0.1886, 0.4737, 0.2372], ["O", "8f", 0.2465, 0.4087, 0.0819]]}}, "notes_on_the_results": {"notes": ["DFT reaches this structure both by itself and after a learned potential has taken the relaxation's first steps. No distortion of lower symmetry was looked for, except any that an order of spins or orbitals brings, so the crystal may be unstable against one.", "Through its 6 O, Mg shares faces with 2 Co, and corners with 2 Co and 6 P. Through its 6 O, Co1 shares faces with 2 Mg, edges with 2 Co, and corners with 2 Co (Co–O–Co 101°) and 6 P. Through its 4 O, Co2 shares corners with 2 Co (Co–O–Co 105°) and 4 P. Through its 6 O, Co3 shares a face with 1 Mg, edges with 1 Co and 1 P, and corners with 2 Mg, 2 Co (Co–O–Co 101 to 105°) and 4 P. Through its 4 O, P1 shares an edge with 1 Co, and corners with 3 Mg and 4 Co. Through its 4 O, P2 shares corners with 3 Mg and 5 Co.", "The crystal lies 50 meV per atom above another structure of this formula, one from the Materials Project in space group P2_1/c. That structure has a formation energy of −2.353 eV per atom and 12.3 Å³ per atom, and is listed with 26 atoms in its primitive cell. On its own mesh of k-points, that structure's gap is 3.8 eV in r²SCAN+U (a full calculation may find another magnetic order, and a gap that differs by about 1 eV).", "The magnetic order is undecided, since the lowest states are too close to rank with confidence.", "The gap depends on the order: in r²SCAN+U and on the same k-points, another state, with opposed spins and no net moment, has a gap that is 0.11 eV wider.", "Occupations of the d shells' natural orbitals, out of 1 for each spin, with U = 2.3 eV on Co: Co1, majority 1.00 × 3, 0.99 × 2 and minority 1.00, 0.99, 0.14, 0.06, 0.04; Co2, majority 1.00 × 2, 0.99 × 3 and minority 1.00, 0.99, 0.11, 0.09, 0.07; Co3, majority 1.00 × 4, 0.99 and minority 1.00, 0.99, 0.13, 0.08, 0.04.", "The electrons with a U may settle in several states, and this is the lowest that a search found in this cell.", "The band gap runs from the top of the valence bands at a point near k = (0.04, 0.31, −0.06) in the majority spin to the bottom of the conduction bands at Γ in the other. The least direct gap within one spin lies at the zone-boundary point k = (1, 0, 0). Here k is in the reciprocal axes of the conventional cell."]}, "run_times": {"relaxation_and_ground_state": ["The learned potential PET-OMat, first guess at the structure, which DFT may not use (52 atoms): 15 s on 4 vCPUs (AMD EPYC).", "r²SCAN+U single point, 59 runs: from 8 s (52 atoms, 15 k-points, spin-polarised, light settings) to 7.3 min (104 atoms, 50 k-points, spin-polarised) on 16 vCPUs, summing to 47 min.", "r²SCAN+U search for the lowest filling of the orbitals, 3 runs (52 atoms, 5 k-points, spin-polarised, light settings): 2.2 to 26 min each on 4 vCPUs (Intel Xeon), summing to 46 min.", "r²SCAN+U relaxation, 2 runs (52 atoms, spin-polarised): 63 s (15 k-points, 7 steps) and 93 s (25 k-points, 8 steps) on 16 vCPUs (Intel Xeon).", "r²SCAN+U single point with band energies, 2 runs (52 atoms, 100 k-points, spin-polarised): 1.8 min (bands at 37 k-points) and 2.2 min (bands at 62 k-points) on 16 vCPUs (Intel Xeon).", "Together these used 17 vCPU-hours."]}}